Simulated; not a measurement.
{"formula": "Au3Sn3Sb", "space_group": "P2_1/m", "property": "Mössbauer parameters", "of": {"nucleus": "119Sn"}, "method": {"name": "r²SCAN", "program": "dft", "known_error": "In our tests its isomer shifts missed 27 measured ones by 0.12 mm/s on average, and its splittings were typically a quarter off, and too large for tin(II)."}, "notes": ["The parameters are for atoms at rest. Velocities are for the γ ray of 23.87 keV. The splitting has the sign of eQVzz, for the excited level's tabulated quadrupole moment Q of −132 mb (Stone, IAEA, INDC(NDS)-0833, 2021). A site's number counts its element's sites in the structure's order.", "The isomer shift is against CaSnO₃ or SnO₂, from the density at the nucleus by a straight line that is fitted to the measured shifts of 27 sites. How well it ranks similar crystals hasn't been tested.", "Spin–orbit coupling is left out, which can move the gradients at and beside Au, Sn and Sb. In our tests it moved some heavy elements' by next to nothing, and Bi's in Bi₂Se₃ by over half.", "Where the asymmetry is near 1, the signs and Vzz's axis say little."], "structure": {"cell": {"a": 7.707, "b": 5.309, "c": 8.86, "beta": 101.65}, "sites": [["Au", "2e", 0.0584, 0.25, 0.1878], ["Au", "2e", 0.5995, 0.25, 0.6007], ["Au", "2e", 0.684, 0.25, 0.1362], ["Sn", "2e", 0.4115, 0.25, 0.3032], ["Sn", "2e", 0.4228, 0.25, 0.8617], ["Sn", "2e", 0.8601, 0.25, 0.8817], ["Sb", "2e", 0.9045, 0.25, 0.4502]], "relaxed_in": "r²SCAN", "starting_structure": "a calculated one from the Alexandria database"}, "values": {"sites": {"Sn1": {"isomer_shift_mm_per_s": 2.26, "quadrupole_splitting_mm_per_s": 0.5, "Vzz_1e21_V_per_m2": 5.28, "asymmetry": 1.0}, "Sn2": {"isomer_shift_mm_per_s": 2.59, "quadrupole_splitting_mm_per_s": -0.6, "Vzz_1e21_V_per_m2": 6.91, "asymmetry": 0.52, "Vzz_axis": "at 84° to its shortest bond (to Au)"}, "Sn3": {"isomer_shift_mm_per_s": 2.51, "quadrupole_splitting_mm_per_s": 0.57, "Vzz_1e21_V_per_m2": -6.88, "asymmetry": 0.13, "Vzz_axis": "at 74° to its shortest bond (to Au)"}}, "mean_isomer_shift_mm_per_s": 2.46}, "ground_state": {"method": "r²SCAN", "program": "dft", "energy_above_hull_meV_per_atom": 100, "magnetic_order": "none"}, "notes_on_the_results": {"notes": ["At Sn1 the asymmetry is so near 1 that the quadrupole splitting and Vzz have no sign.", "By Löwdin's projections, Sn1's valence shell holds 1.65 s and 2.63 p electrons, of which the p orbital along the axis of Vzz holds 0.92 electrons, and the two across it 0.86 each on average; Sn2's valence shell holds 1.73 s and 2.46 p electrons, of which the p orbital along the axis of Vzz holds 0.76 electrons, and the two across it 0.85 each on average; Sn3's valence shell holds 1.72 s and 2.54 p electrons, of which the p orbital along the axis of Vzz holds 0.94 electrons, and the two across it 0.80 each on average. These counts move charge from anions to cations, so they compare only between sites with like neighbours, and to about 0.03 electron. In our tests an imbalance of under 0.2 electron followed the gradient poorly. In a few test crystals an s electron was worth about +3.6 mm/s of shift, and a p electron −0.4."]}, "run_times": {"this_property": ["r²SCAN single point with electric field gradients, 2 runs (14 atoms): 17 s (252 k-points) and 59 s (504 k-points) on 16 vCPUs (Intel Xeon).", "r²SCAN single point (14 atoms, 252 k-points): 50 s on 16 vCPUs (Intel Xeon).", "Together these used 34 vCPU-minutes."]}}